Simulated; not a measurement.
{"formula": "K2Ag2ZrS4", "space_group": "C222", "property": "refractive index and optical absorption", "method": {"name": "r²SCAN+rVV10 by independent particles, moved to HSE06's gap, without excitons, local fields, phonons or spin–orbit coupling", "program": "dft", "known_error": "In our tests on 54 crystals with direct gaps over 1.2 eV, it missed the refractive index measured below the gap by 3% on average, while Abbe numbers were about a quarter too high, and absorption near the edge was often only half the measured."}, "notes": ["The onsets share the error of HSE06's gap. In our tests on nine compounds of Cu with an early transition metal, HSE06 was usually too wide, by 0.3 eV on average, and in two such oxides of Ag it was within 0.25.", "The remaining notes are on the crystal's structure and ground state.", "r²SCAN+rVV10 puts Cu's and Ag's filled d levels too high, so such a compound's gap is typically 0.6 to 1.1 eV too narrow, and can close."], "structure": {"cell": {"a": 5.973, "b": 13.076, "c": 5.954}, "sites": [["K", "4k", 0.25, 0.25, 0.2646], ["Ag", "2a", 0, 0, 0], ["Ag", "2c", 0.5, 0, 0.5], ["Zr", "2b", 0, 0.5, 0], ["S", "8l", 0.2302, 0.3887, 0.7697]], "relaxed_in": "r²SCAN+rVV10", "starting_structure": "a calculated one, made by putting other elements into a structure from the Materials Project or the Crystallography Open Database and relaxing it with the learned potential PET-OMat"}, "values": {"refractive_index_at_long_wavelengths": 2.2, "electronic_permittivity": 4.86, "refractive_index_at_589_nm": 2.32, "refractive_index_at_589_nm_by_polarisation": {"along a": 2.34, "along b": 2.3, "along c": 2.34}, "birefringence_at_long_wavelengths": 0.043, "birefringence_at_589_nm": 0.044, "abbe_number": 13, "onset_of_direct_absorption_at_1_per_μm_eV": 3.32, "onset_above_band_gap_eV": 0.47, "onset_of_direct_absorption_at_10_per_μm_eV": 3.79, "direct_absorption_at_589_nm_per_μm": 0, "efficiency_of_an_ideal_solar_cell_0.5_μm_thick_by_direct_absorption_percent": 1.7}, "ground_state": {"method": "r²SCAN+rVV10", "program": "dft", "energy_above_hull_meV_per_atom": 49, "magnetic_order": "none"}, "notes_on_the_results": {"notes": ["Every transition is moved up by 0.68 eV, which makes the least direct gap 3.29 eV, as in HSE06. The band gap in HSE06 is 2.85 eV, and without phonons nothing is absorbed between the two.", "The transition across r²SCAN+rVV10's least direct gap, at Γ, is allowed: its Kane energy 2|p|²/m is 1.17 eV, as a mean over polarisations (0.00 along a, 3.5 along b and 0.00 along c).", "Some polarisation reaches 1 per μm at 3.29 eV, and at 3.58 eV all of them do, a spread of 0.29 eV. By axis, it is first reached at 3.37 eV along a, 3.29 eV along b and 3.58 eV along c.", "Up to 10 eV, the mean ε₂, smoothed by 0.1 eV, has peaks of 7.5 at 4.6 eV, 5.8 at 5.8 eV and 5.2 at 8.5 eV.", "Sunlight (AM1.5G) offers 2.7 mA/cm² above the band gap of 2.85 eV, of which a film 500 nm thick on a mirror, with no reflection at its front, absorbs 0.8 by direct transitions. With only the radiative loss of a perfect absorber with that gap, a film's efficiency would be 1.7%. With so indirect a gap a real film also absorbs with a phonon's help, as silicon does, and could be far more efficient."]}, "run_times": {"this_property": ["HSE06 single point with band energies (9 atoms, 36 k-points, bands at 3 k-points): 18 s on 16 vCPUs (Intel Xeon).", "r²SCAN+rVV10 single point with independent-particle optics (9 atoms, 96 k-points, 48-point k-mesh for the optics, 94 bands, k·p interpolation between the k-points): 66 s on 4 vCPUs (Intel Xeon).", "r²SCAN+rVV10 single point with independent-particle optics (9 atoms, 96 k-points, 1 k-point for the optics, 24 empty bands): 57 s on 4 vCPUs (Intel Xeon).", "Together these used 13 vCPU-minutes."]}}